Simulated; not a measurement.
{"formula": "Tl3VS4", "space_group": "I-43m", "property": "band gap", "method": {"name": "HSE06, without phonons or spin–orbit coupling, but for the values that name the coupling", "program": "dft", "known_error": "We have no test on such crystals, and in our tests on other compounds of early transition metals HSE06 was usually wider than the measured gap, mostly an edge of absorption, by 0.4 to 1.0 eV."}, "notes": ["The change that spin–orbit coupling makes to the gap is from HSE06 made self-consistent with it."], "values": {"band_gap_eV": 2.73, "gap_type": "direct", "valence_top_at": "N", "conduction_bottom_at": "N", "least_direct_gap_eV": 2.73, "band_gap_with_spin_orbit_eV": 2.7, "least_direct_gap_with_spin_orbit_eV": 2.7}, "measured": ["Measured: band gap 1.76 eV (cubic, photoconductivity).", "Measured: band gap 1.8 eV.", "Measured: optical gap 1.8 eV (optical transmittance edge)."], "structure": {"cell": {"a": 7.503}, "sites": [["Tl", "6b", 0, 0.5, 0.5], ["V", "2a", 0, 0, 0], ["S", "8c", 0.1657, 0.1657, 0.1657]], "relaxed_in": "r²SCAN+rVV10", "starting_structure": "a measured one from the Crystallography Open Database"}, "ground_state": {"method": "r²SCAN+rVV10", "program": "dft", "energy_above_hull_meV_per_atom": 0, "band_gap_eV": 2.11, "band_gap_with_spin_orbit_eV": 2.09, "magnetic_order": "none"}, "run_times": {"this_property": ["HSE06 single point (8 atoms, 4×4×4 k-mesh): 8 s on 16 vCPUs (AMD EPYC).", "HSE06 single point with band energies (8 atoms, 3×3×3 k-mesh, bands at 1 k-point): 9 s on 16 vCPUs (AMD EPYC).", "HSE06+SOC single point with band energies (8 atoms, 3×3×3 k-mesh, bands at 1 k-point): 76 s on 16 vCPUs (AMD EPYC).", "Together these used 25 vCPU-minutes."]}}